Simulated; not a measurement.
{"formula": "Y5MgRh6", "space_group": "Immm", "property": "orbital make-up of the electronic states", "method": {"name": "r²SCAN, with Löwdin's projections of the states", "program": "our DFT code", "known_error": "In our tests on 61 crystals, our DFT code and VASP agreed within 0.05 eV on a centre and 1 point on a share nine times in ten, but another choice of orbitals often changes a share by 10 to 60% of itself, and typically moves a centre by 0.1 eV, or by 0.3 for an early metal's d and 0.7 for a metal's p."}, "notes": ["Our DFT code projects the states on free atoms' orbitals, made orthogonal by Löwdin's method, and our own script averages over energy, so counts and shares are approximate.", "A shell's centre is the mean energy of the middle 80% of its filled states, over all its element's atoms, and its marks are the means around their 10% and 90% points. Its count includes its share of the bonds, so a formally empty shell has one too.", "Energies are from the Fermi level, and states are counted down to −12 eV, or −17 for Y 4d. A shell may have gaps between its marks, so its centre is a mean and needn't be a level. Weight in a distant band can pull a mark far out, and the centre too.", "Densities of states are of both spins, and are converged to about 5%, except beside narrow peaks and in dips. Those at the Fermi level are averaged over about 0.1 eV, so beside a steep edge they take in its tail.", "The rest of the states lies in shells that aren't named, such as most elements' outer s, or in no orbital, as between the atoms. Most metals' empty p shells aren't projected on, so their neighbours' counts and shares take in part of that weight.", "The d shell of Y is wide enough to take in part of the neighbours' states, so its weight in the filled states and at the Fermi level can be too high."], "values": {"filled_shells": {"Y 4d": {"electrons_per_atom": 2.0, "centre_eV": -2.55, "lower_mark_eV": -3.8, "upper_mark_eV": -0.7}, "Rh 4d": {"electrons_per_atom": 8.5, "centre_eV": -2.38, "lower_mark_eV": -3.5, "upper_mark_eV": -1.4}}, "states_at_the_fermi_level_per_eV_per_atom": 0.31, "mean_states_per_eV_per_atom_in_ranges_from_the_fermi_level": {"−1.5 to 0 eV": 0.55, "−0.3 to 0 eV": 0.33, "0 to 0.3 eV": 0.31, "0 to 1.5 eV": 0.52}, "shares_at_the_fermi_level_percent": {"Y 4d": 37, "Rh 4d": 36, "the rest": 27}, "states_at_the_fermi_level_per_eV_per_atom_of_its_element": {"Y 4d": 0.28, "Rh 4d": 0.22}}, "structure": {"cell": {"a": 4.755, "b": 6.781, "c": 14.224}, "sites": [["Y", "2a", 0, 0, 0], ["Y", "4i", 0, 0, 0.3433], ["Y", "4j", 0.5, 0, 0.1699], ["Mg", "2d", 0.5, 0, 0.5], ["Rh", "4h", 0, 0.2543, 0.5], ["Rh", "8l", 0, 0.2502, 0.1656]], "relaxed_in": "r²SCAN", "starting_structure": "a calculated one from the Alexandria database"}, "ground_state": {"method": "r²SCAN", "program": "our DFT code", "energy_above_hull_meV_per_atom": 0, "magnetic_order": "none"}, "notes_on_the_results": {"notes": ["Within 1.5 eV of the Fermi level the density of states, per eV and atom and averaged over about 0.1 eV, is highest (1.58) at the lower end of that range. Within 1.5 eV of the Fermi level it is lowest (0.30) at +0.10 eV."]}, "run_times": {"this_property": ["Our DFT code, r²SCAN single point with density of states (12 atoms, 8×8×8 k-mesh, 15×15×15 k-mesh for the density of states): 75 s on 16 vCPUs (AMD EPYC)."]}}